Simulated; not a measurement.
{"formula": "LaSeF", "space_group": "P6_3/mmc", "property": "point defect", "of": {"defect": "Se vacancy"}, "method": {"name": "r²SCAN supercell at one k-point, searched from several starting structures in PBEsol, corrected for its size, and set against HSE06's band edges", "program": "VASP 6.6.1, with our DFT code for the band edges and the permittivity, and pydefect 0.10.1 for the correction", "known_error": "Seven anion vacancies' levels were 0.6 eV from measured ones on average; formation energies were 0.5 eV off for Schottky and Frenkel pairs, nearly all in halides, and a like calculation of neutral oxygen vacancies was 0.8 eV off."}, "notes": ["Charges from +2 to 0 were calculated, in a supercell of 48 atoms whose images lie 11.0 Å apart. There, at one mean-value k-point, away from Γ, VASP relaxed six defect structures with PBEsol, and then, with r²SCAN, the best at each charge that the defect held. A relaxation stops, often at its first step in the second functional, once it is predicted to gain under 4 meV more in the first or 8 meV in the second, and that gain is counted. One that runs out of steps may have up to 50 meV left. The size correction (after Kumagai and Oba) uses a static permittivity of 18 to 21 by axis.", "The remaining notes are on the crystal's structure and ground state.", "The gap in r²SCAN is typically 20 to 30% too narrow, by our tests."], "caution": "Some of these results are doubtful; see the notes after them.", "values": {"host_band_gap_eV": 2.63, "stable_charges": [2, 1, 0], "further_charges_may_be_stable": true, "transition_levels": [{"charges": "+2/+1", "above_valence_band_eV": 2.3, "below_conduction_band_eV": 0.33}, {"charges": "+1/0", "above_valence_band_eV": null, "below_conduction_band_eV": null}], "formation_energy_with_fermi_level_at_valence_band_top_eV": {"+2": -3.13, "+1": -0.83, "0": null}, "formation_energy_with_fermi_level_in_mid_gap_eV": -0.5, "growth_for_these_energies": {"favours_the_defect": "most", "chemical_potentials_from_elements_at_0_K_eV": {"Se": -2.94}, "in_equilibrium_with": ["solid La₂SeF₄ (structure by analogy)", "solid LaSe from the Materials Project"]}, "opposite_growth": {"chemical_potentials_from_elements_at_0_K_eV": {"Se": -0.15}, "in_equilibrium_with": ["solid La₂SeF₄ (structure by analogy)", "solid LaSe₂ from the Materials Project"], "adds_to_formation_energy_eV": 2.79}, "unpaired_electrons": {"+2": 0, "+1": 1}, "capture_of_a_carrier": {"charge_before": 1, "captures": "hole", "zero_phonon_line_eV": 2.3, "relaxation_energy_eV": 0.78, "mean_phonon_energy_meV": 22, "huang_rhys_factor": 35.1, "classical_barrier_to_nonradiative_capture_eV": 0.74, "emission_peak_if_radiative_eV": 1.52, "emission_width_at_300_K_eV": 0.49}}, "structure": {"cell": {"a": 4.223, "c": 8.247}, "sites": [["La", "2c", "1/3", "2/3", 0.25], ["Se", "2a", 0, 0, 0], ["F", "2d", "1/3", "2/3", 0.75]], "relaxed_in": "r²SCAN", "starting_structure": "a calculated one from the Materials Project"}, "ground_state": {"method": "r²SCAN", "program": "our DFT code", "energy_above_hull_meV_per_atom": 0, "magnetic_order": "none"}, "notes_on_the_results": {"notes": ["Aligned by the mean electrostatic potential, HSE06's valence-band top lies 0.30 eV below r²SCAN's, and its conduction-band bottom 0.17 eV above r²SCAN's, whose gap is 2.16 eV with the supercell's settings. Unless it is said below, a deep level stays put while those edges move, so its depth changes by that edge's shift.", "The level (+1/0) isn't given: a further electron may well be held like the one before it, but this method can't show how deeply. It isn't known whether the defect can turn negative.", "At a charge of +2, its 6 nearest La (at first 3.19 Å away) move about 0.15 Å outwards, and its 6 nearest F (at first 3.19 Å away) move about 0.4 Å inwards. At a charge of +1, with one unpaired electron and 76% of the atoms' spin on six La, its 6 nearest La (at first 3.19 Å away) move about 0.1 Å outwards, and its 6 nearest F (at first 3.19 Å away) move about 0.15 Å inwards.", "At a charge of +1 the defect can capture a hole from the valence-band top, which frees 2.30 eV. The atoms then move, by 3.8 amu^½ Å in mass-weighted distance, and give 0.78 eV to phonons, so the emission peaks at 1.52 eV. Of that relaxation, 0.24 eV is the correction for the cell's size, mostly for the ions' polarisation beyond it. The motion and its forces are only those within the cell. By the forces that set off that motion, the phonons' mean energy is 22 meV, and so the Huang–Rhys factor is 35. That makes the band 0.31 eV wide at half its height in the cold, and 0.49 eV at 300 K. The two states' parabolas cross 0.74 eV up, which is the classical barrier to capture without light. Any error in HSE06's gap passes into these energies. Stiff modes rule the phonons' mean energy, so the Huang–Rhys factor is a lower bound. In our tests in GaN, this method's emission peaks were 0.15 to 0.9 eV too low.", "Much of the conduction-band bottom lies on La, whose 4f levels r²SCAN misplaces, so the defect's levels are less sure than usual.", "These further numbers aren't settled. By r²SCAN's own states, at +2, +1 and 0, (+1/0) lies 0.10 eV inside the conduction band.", "These numbers aren't settled, and are only for information. With the Fermi level at the valence-band top, the formation energy came out at 1.78 eV or less at a charge of 0. A bound isn't a run's energy, but that of the next charge with a weakly bound carrier added.", "F₂ is taken as no richer than at 1000 K and 1 bar, and all else is at 0 K. With the Fermi level less than 1.56 eV above the valence-band top its energy is below zero, so it would form until it had pushed the Fermi level back.", "HSE06 often makes so wide a gap too narrow, by a few tenths of an eV or, in the widest, by over 2 eV, so levels may lie further from one edge or both than is given, and one just inside the true gap may be missed. The edges' error also passes into the formation energies of charged states, and of those with a shallow or localised carrier.", "The remaining notes are on the crystal's structure and ground state.", "Only estimates put some other structures of this formula higher, so one may still be lower. They rest partly on a stored DFT result in our DFT code's r²SCAN+D4, shifted by a fit to the scale of our DFT code's r²SCAN, and partly on structures that a learned potential relaxed, and DFT didn't."]}, "run_times": {"this_property": ["Our DFT code, r²SCAN single point (6 atoms, 108 k-points): 6 s on 4 vCPUs (AMD EPYC).", "Our DFT code, HSE06 single point (6 atoms, 108 k-points): 20 s on 16 vCPUs (AMD EPYC).", "Our DFT code, r²SCAN single point with band energies (6 atoms, 196 k-points, bands at 4 k-points): 6 s on 4 vCPUs (AMD EPYC).", "Our DFT code, r²SCAN DFPT Γ-point phonons, permittivity and Born charges with their ground state (6 atoms, 196 k-points, further k-points of its own for the field's response): 24 s on 16 vCPUs (AMD EPYC).", "pydefect, finite-size charge corrections, 9 runs: 2 to 3 s each on 4 vCPUs, summing to 20 s.", "Its runs, timed or not, include those on the perfect crystal, and any on an element, but not those behind its hull of competing phases."]}}